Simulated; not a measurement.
{"formula": "MgP4", "space_group": "P4_12_12", "property": "refractive index and optical absorption", "method": {"name": "r²SCAN by independent particles, moved to HSE06's gap, without excitons, local fields, phonons or spin–orbit coupling", "program": "dft", "known_error": "In our tests on 54 crystals with direct gaps over 1.2 eV, it missed the refractive index measured below the gap by 3% on average, while Abbe numbers were about a quarter too high, and absorption near the edge was often only half the measured."}, "notes": ["The onsets share the error of HSE06's gap. In our tests on 150 semiconductors to which it gave 1 to 4 eV, HSE06 missed the measured gap by 0.3 eV on average, and was up to about 1 eV too narrow in ionic ones.", "Coordinates of k are in the reciprocal axes of the conventional cell.", "The remaining notes are on the crystal's structure and ground state.", "The gap in r²SCAN is typically 20 to 30% too narrow, by our tests."], "caution": "Some of these results are doubtful; see the notes after them.", "structure": {"cell": {"a": 5.135, "c": 14.955}, "sites": [["Mg", "4a", 0.2019, 0.2019, 0], ["P", "8b", -0.0006, 0.0978, 0.6248], ["P", "8b", 0.0843, 0.6836, 0.8003]], "relaxed_in": "r²SCAN", "starting_structure": "a guess, made by putting other elements into another crystal's structure, and relaxing or resizing it with learned potentials"}, "values": {"refractive_index_at_long_wavelengths": 3.0, "electronic_permittivity": 8.98, "refractive_index_at_589_nm": 3.46, "birefringence_at_long_wavelengths": 0.035, "birefringence_at_589_nm": 0.0, "abbe_number": null, "onset_of_direct_absorption_at_1_per_μm_eV": 2.14, "onset_above_band_gap_eV": 0.02, "onset_of_direct_absorption_at_10_per_μm_eV": 2.65, "direct_absorption_at_589_nm_per_μm": 0, "efficiency_of_an_ideal_solar_cell_0.5_μm_thick_by_direct_absorption_percent": 19.0}, "ground_state": {"method": "r²SCAN", "program": "dft", "energy_above_hull_meV_per_atom": 0, "magnetic_order": "none"}, "notes_on_the_results": {"notes": ["Every transition is moved up by 0.44 eV, which makes the least direct gap 2.13 eV, as in HSE06. That is also its band gap, to within 0.02 eV.", "The transition across r²SCAN's least direct gap, at a point near k = (0.08, 0.04, 0.25), is weak: its Kane energy 2|p|²/m is 0.14 eV, as a mean over polarisations (0.08 across c and 0.26 along c). The first transition at that point whose mean Kane energy is 1 eV or more lies 0.59 eV higher.", "The polarisations' onsets lie close together: their spread, from where one reaches 1 per μm to where all do, is 0.07 eV.", "Up to 9 eV, the mean ε₂, smoothed by 0.1 eV, has a peak of 15 at 5.3 eV.", "The index rises by 0.3155 from 656 to 486 nm, for an Abbe number of 7.8, which doesn't count, since the crystal absorbs at or near those wavelengths.", "Sunlight (AM1.5G) offers 12.2 mA/cm² above the band gap of 2.12 eV, of which a film 500 nm thick on a mirror, with no reflection at its front, absorbs 11.4. With only the radiative loss of a perfect absorber with that gap, a film's efficiency would be 19.0%."]}, "run_times": {"this_property": ["HSE06 single point with band energies (20 atoms, 36 k-points, bands at 3 k-points): 42 s on 16 vCPUs (AMD EPYC).", "r²SCAN single point with independent-particle optics, 2 runs (20 atoms, 50 k-points): 29 s (1 k-point for the optics, 32 empty bands) and 6.0 min (77 empty bands, k·p interpolation between the k-points) on 4 vCPUs (AMD EPYC).", "Together these used 37 vCPU-minutes."]}}